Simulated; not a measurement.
{"step": "CN* → C* + N*", "face": "C54-TiSi₂(131)", "about": "Part of a network of reactions for the thermal atomic layer deposition of TiSi2 on itself. The slab was cut from the crystal at rev-vdW-DF2's lattice (a = 4.805, b = 8.267, c = 8.541 Å), and is 7.5 Å thick, with its lowest 50% of atoms held and Si and Ti outermost. In rev-vdW-DF2 its surface energy is 10% above that of the lowest face that was tried, (111), at chemical potentials midway between those of the film's equilibria with its two neighbouring solids. In rev-vdW-DF2's tests of this slab with Cl, CO and an adatom, a finer k-mesh than the energies' moved an energy of adsorption by up to 0.01 eV (0.8%), a wider cell (where the site was the same) by 0.008 eV (0.5%), and more held layers by 0.01 eV (0.7%), where the percentages are of those energies' mean size. By rev-vdW-DF2's static energies this ending would take up more Si even at the film's Si-poor limit, so a lone fragment here binds to a face that would probably be partly covered. The film is taken to be this form of the crystal, though it may grow in another, or be amorphous.", "method": "Plane-wave PAW DFT in our DFT code. rev-vdW-DF2 made the structures and vibrations, from starts that learned potentials proposed, and r²SCAN+rVV10, optB88-vdW and RPBE are single points on those structures. optB88-vdW is close kin to rev-vdW-DF2, so their agreement shows little, and RPBE has no dispersion, so it binds large fragments too weakly. A star marks what is adsorbed. Each fragment is alone in its cell on a clean face, where a film that grows is crowded and rough. Energies are electronic, with no zero-point energy unless they say so. The slab is Ti24Si48, with its lowest 36 atoms held, in a cell of 1.11 nm² by 22.5 Å, with a dipole correction. Its k-mesh is 2×2 shifted for structures and 3×3 shifted for energies, which are extrapolated from a Gaussian smearing of 0.2 eV. Each energy had a search for lower electronic states. rev-vdW-DF2's also tested for a magnet, and the other methods have spin only where it found one. Wavenumbers are with the slab held still, so by the reduced mass the stretch of a bond to one of its atoms is too low, by up to about half where that atom is much the lighter. Reactants and products are each at their lowest found, and apart, from runs that aren't among those timed here. Atoms count as bonded within 1.22 times the sum of their covalent radii plus 0.1 Å, and hollows of different stacking aren't told apart.", "search": "The learned potential PET-MAD began 18 scans and 40 guesses with the bonds half made, and refined the lowest, which it also tried at 24 other places. Another learned potential climbed from 32 copies of the lowest tops. DFT tried 2 of the lowest paths, and a lower one may exist. Moves between sites and conformers are taken to be faster than the step. One calculator jumped between all these structures, which is the likely cause of any warning on its trajectory's energy.", "known_errors": ["Against 15 barriers of small molecules on Ru, Rh, Ir and NiAl, derived from measurements (three are those of functionals that match molecular beams, one of them RPBE), the mean absolute error was 0.41 eV (46% of the mean size) in rev-vdW-DF2, 0.50 (55%) in r²SCAN+rVV10, 0.35 (39%) in optB88-vdW and 0.16 (18%) in RPBE. On average rev-vdW-DF2 put the 7 from the gas 0.56 eV (77%) too low, the 5 splittings on the surface 0.29 eV (31%) too low and the 3 recombinations 0.28 eV (22%) too high. In rev-vdW-DF2, 29 differences between them of over 0.2 eV (0.87 on average) were 58% off, and 86% had the right sign. So rev-vdW-DF2 missed our pass mark (0.2 eV and 25%, with differences under 50% off and 85% right in sign). RPBE met it. Trends between faces are barely tested. No measured case had a halogen, a precursor or a large ligand, or was on Mo or a silicide.", "A random 162 steps were searched again on PET-MAD alone, about three times as hard and from another seed. In rev-vdW-DF2 its top was over 0.1 eV lower (about 14% of a typical barrier) in 24, and that much higher in 11. Only 10 of the lower ones were converged saddles that lead to the products, and those were at most 0.5 eV lower.", "As a test of the program alone, VASP made r²SCAN+rVV10 single points on the same structures for 1099 steps of smaller fragments without spin. Its barriers differed from our DFT code's by a mean 0.004 eV (0.6% of their mean size), and by at most 0.03."], "outcome": "The top is a saddle that was converged on DFT's forces, with a negative curvature along its mode. DFT relaxations from its two sides gave the structures before and after it. Those could stop at 0.05 eV/Å, so either may be a shelf and no true minimum.", "top_above_the_reactants_eV": {"rev-vdW-DF2": 1.44, "r²SCAN+rVV10": 1.42, "optB88-vdW": 1.36, "RPBE": 1.42, "range": "0.08 eV, 6% of their mean size (0.08 eV without RPBE)"}, "reaction_energy_eV": {"rev-vdW-DF2": -0.5, "r²SCAN+rVV10": -0.65, "optB88-vdW": -0.7, "RPBE": -0.44, "range": "0.26 eV, 45% of their mean size (0.20 eV without RPBE)", "signs": "agree"}, "rates": {"about": "By transition-state theory, at kT/h over the highest in free energy of the top and the two sides, with no tunnelling, diffusion or count of equivalent paths. Where two fragments meet, a constant is per site, and is to be multiplied by both coverages. The adsorbate's atoms vibrate harmonically on a rigid slab, with imaginary modes and those under 50 cm⁻¹ raised to that, which understates the entropy of what is loosely bound.", "°C": [200, 300, 400], "forward": {"rev-vdW-DF2_zero_point_change_to_the_top_eV": -0.06, "rev-vdW-DF2_prefactor_over_the_top_at_300_°C_per_s": "9.7e+12", "log10_rate_constant_per_s": {"rev-vdW-DF2": [-1.7, 0.9, 2.7], "r²SCAN+rVV10": [-1.6, 1.0, 2.8], "optB88-vdW": [-1.0, 1.5, 3.3], "RPBE": [-1.6, 1.0, 2.9], "range": [0.7, 0.6, 0.6], "range_without_RPBE": [0.7, 0.6, 0.6]}}, "backward": {"rev-vdW-DF2_zero_point_change_to_the_top_eV": -0.05, "rev-vdW-DF2_prefactor_over_the_top_at_300_°C_per_s": "8.9e+12", "log10_rate_constant_per_s": {"rev-vdW-DF2": [-7.3, -3.7, -1.2], "r²SCAN+rVV10": [-8.8, -4.9, -2.2], "optB88-vdW": [-8.6, -4.8, -2.1], "RPBE": [-6.5, -3.0, -0.6], "range": [2.3, 1.9, 1.6], "range_without_RPBE": [1.5, 1.2, 1.0]}}}, "in_rev-vdW-DF2": {"apart": {"CN*": "C to 2 Si and 1 Ti; N to 1 Si and 1 Ti", "C*": "C to 2 Si and 2 Ti", "N*": "N to 1 Si and 2 Ti"}, "along_the_path": {"before": {"eV_against_the_top_on_the_structures_mesh": -0.47, "parting_C1–N2_Å": 1.4, "bonded": "C to 2 Si and 2 Ti; N to 1 Si and 2 Ti"}, "top": {"eV_against_the_top_on_the_structures_mesh": 0.0, "parting_C1–N2_Å": 1.91, "bonded": "C to 2 Si and 2 Ti; N to 1 Si and 2 Ti"}, "after": {"eV_against_the_top_on_the_structures_mesh": -1.76, "parting_C1–N2_Å": 3.1, "bonded": "C to 2 Si and 2 Ti; N to 1 Si and 2 Ti"}}, "at_the_top": {"bonds_to_the_slab_Å": {"C1–Si(s)": [1.83, 1.96], "C1–Ti(s)": [2.2, 2.37], "N2–Si(s)": [1.77], "N2–Ti(s)": [1.96, 2.08]}, "bader_charge_e": -3.08, "bader_charges_e": {"C1": -1.6, "N2": -1.48}, "work_function_eV": {"clean": 4.38, "with_it": 4.55}, "d_band_centre_of_the_bonded_atoms_when_clean_eV": 1.14, "largest_move_of_a_slab_atom_Å": 0.75, "wavenumbers_cm-1": "429i 295 375 400 562 661", "structure_Å": "C1 0.00 0.00 0.44; N2 -1.05 -1.56 0.78; Si(s) -0.42 1.22 -0.85; Ti(s) 1.96 0.07 -0.55; Ti(s) -2.31 -0.28 -0.01; Si(s) 0.58 -1.85 0.16; Ti(s) -1.56 -3.08 -0.53"}}, "notes_on_the_results": {"doubts": ["C* moves an atom of the slab by 0.88 Å, so it doesn't simply lie on the face as that was cut."]}, "run_times": ["a search for a fragment's poses with the learned potential PET-MAD (74 atoms): 84 s on 16 vCPUs (AMD EPYC).", "a search for a step's saddles with the learned potential PET-MAD (74 atoms): 897 s on 16 vCPUs (Intel Xeon).", "rev-vdW-DF2 search for a saddle and its ends in our DFT code, with the learned potential PET-MAD choosing the steps (74 atoms): 1,282 s on 16 vCPUs (Intel Xeon).", "rev-vdW-DF2 relaxation of a slab in our DFT code (72 atoms): 31 s on 16 vCPUs (AMD EPYC).", "rev-vdW-DF2 single point on a slab in our DFT code, with a search for lower electronic states, 3 runs (72 to 74 atoms): 17 to 370 s each on 16 vCPUs (AMD EPYC, Intel Xeon).", "r²SCAN+rVV10 single point on a slab in our DFT code, with a search for lower electronic states, 2 runs (72 to 74 atoms): 75 to 97 s each on 16 vCPUs (AMD EPYC).", "optB88-vdW single point on a slab in our DFT code, with a search for lower electronic states, 2 runs (72 to 74 atoms): 35 to 41 s each on 16 vCPUs (AMD EPYC).", "RPBE single point on a slab in our DFT code, with a search for lower electronic states, 2 runs (72 to 74 atoms): 34 to 38 s each on 16 vCPUs (AMD EPYC, Intel Xeon).", "searches for saddles and their ends with a learned potential, and not DFT (74 atoms): 14 s on one shared H100.", "rev-vdW-DF2 force constants of an adsorbate by finite differences in our DFT code (74 atoms): 911 s on 16 vCPUs (Intel Xeon)."]}